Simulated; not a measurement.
{"case": "Te in place of N at the interface of TiN(111) on GaN(10-10)", "method": "The results below are calculated by density functional theory, and not measured. Each follows the name of its functional. The learned potential PET-MAD relaxed 94 starting structures. From its lowest, undistorted sites and displacements of the best, r²SCAN in our DFT code (PAW, 500 eV, Gaussian smearing of 0.1 eV) relaxed 14 to 0.02 eV/Å on a shifted 4×4 k-mesh, and gave the listed sites' values on 8×8. The slab has a dipole correction. Its two ends are held, at the distance that PET-MAD's relaxation or else the clean cell gave, unless r²SCAN's stress across it was over 0.3 GPa and so reset that. HSE06, also in our DFT code, ran on the whole cell at r²SCAN's structures. Its value is its difference from r²SCAN on 5×5, added to r²SCAN's. Taking that on 4×4 instead moves the energies and shifts that are given by up to 0.03 eV. For 4 of HSE06's sites our DFT code warned that a state with a gap or unpaired electrons might lie lower, which wasn't pursued. Band edges are the bulk crystal's in the same functional, placed in the cell by the potential at its atoms. For the lower density, only each region's lowest site, and any undistorted rival of a distorted one, were relaxed again by r²SCAN in a wider cell, with spin where they had it and values on 3×3. The meshes leave a change of under about 0.03 eV between the densities unresolved. A site has spin only where a moment is given. Nothing has spin–orbit coupling.", "check_against_measurements": "Too few measurements were found to check this method on compounds: r²SCAN missed 5 measured shifts of the barrier, all but one by hydrogen at an unknown density, by 0.06 eV (root mean square), against 0.14 eV for guessing no change. At contacts on Si and Ge the same method failed its checks of both segregation energies and shifts. No measurement tested a segregation or partition energy at a contact on a compound, which site is lowest, the barriers themselves, or any value in HSE06 or at the lower density.", "numerical_checks": "In 24 cases at contacts, r²SCAN single points in VASP came within 0.08 eV of our DFT code's for one segregation energy each and any shift, and a finer k-mesh moved those by up to 0.04 eV. A longer search found no lower site for that energy but for a form of Se in Si that only a dense sheet can take. A slab thinner by a fifth moved four dopants' energies at one contact by up to 0.07 eV from the semiconductor's interior and 0.13 eV from the metal's.", "limits": "This is one ordered interface at 0 K, with one dopant atom in each cell. It has no steps, dislocations, vacancies, clusters or second phases, which can dominate a real sample, and nothing tests whether so much of the dopant would dissolve.", "interface": "Calculated figures here are r²SCAN's, unless another method is named. TiN (rock salt, space group Fm-3m, with a = 4.23 Å before straining) is laid with its (111) face on GaN(10-10), and its [−1 −1 2] direction along the semiconductor's [0 0 0 1]. The semiconductor has r²SCAN's own lattice, and the contact is strained to fit it, by +0.0% along that direction and +6.4% across it. That leaves it under a mean tension of 10.9 GPa, which a relaxed film lacks. That stress lowers a dopant's energy inside the contact by about 0.34 eV for each 5 Å³ that it adds, and does the opposite for one that shrinks the crystal. This orientation was picked because it fits a small cell, and needn't be the one in which a real film grows. The GaN ends in a plane of 2 Ga and 2 N. The next plane has 4 N and 2 Ti, and the one over it 2 Ti. At the interface, 2 Ti lie off the contact's own sites, and are counted with it. The bonds from the semiconductor to the contact, up to 1.2 times the sum of the covalent radii, are 2 Ga–N of 1.97 Å and 2 N–Ti of 1.97 Å. The slab has 23 Å of the semiconductor under 17 Å of the contact. The contact's far face is held on the strained crystal's sites, and is bare. Hydrogen closes every bond of the semiconductor's far face. The learned potential PET-MAD searched over where the contact begins and how the two lie, and r²SCAN relaxed 2 of its lowest structures. The lowest of those was taken, with chemical potentials in the middle of their range. Short anneals with that potential then found no lower arrangement of the same atoms. The search may have missed a lower structure, and kept only abrupt ones, so any mixing or further reaction of the two crystals is left out. The structure wasn't compared with a measured one.", "definitions": "The segregation energy is that of the cell with Te on the lowest site found at the interface, less that with it on the lowest found in one side's interior, both in place of N. It is negative where the dopant prefers the interface, which reaches from about 4.0 Å under the boundary to 4.1 Å over it. The boundary is the height at which GaN, below, meets TiN. The energies in sites count from that lowest site at the interface. Every cell is neutral and has one dopant, so in an interior too the dopants form a sheet. Its carriers can pass to the other side, 1 to 2 nm away, so that reference isn't a bulk crystal's at a set Fermi level. The shift is the doped cell's barrier for electrons less the clean cell's, from the electrostatic potential at the deep atoms of each side, so that it includes any band bending in the first 1 to 2 nm. The barrier for holes changes by as much the other way. A barrier lies between the Fermi level and a band edge of bulk GaN, and is negative where the Fermi level is in that band. It wasn't tried in place of Ga or Ti or as an interstitial, where it may lie lower.", "warnings": ["In r²SCAN the fit leaves TiN under a mean tension of 10.9 GPa, which can move a misfitting dopant's energy there by tenths of an eV from a relaxed film's.", "Inside GaN the dopant trades some charge with TiN, which lowers that reference by an amount that depends on its depth and density.", "Some of these results are doubtful; see the notes after them."], "dopant_density_in_1e14_per_cm2": 3.03, "segregation_energy_eV": {"from the interior of GaN": {"r2SCAN": -3.82, "HSE06": -3.84}, "from the interior of TiN": {"r2SCAN": -5.32, "HSE06": -4.76}}, "electron_barrier_shift_eV": {"r2SCAN": -0.4, "HSE06": -0.37}, "lowest_site_at_the_interface": {"relaxed_in": "r2SCAN", "place": "the first atomic layer of TiN", "sort": "in place of N", "height_over_the_boundary_A": 1.1, "neighbours": "1 Ga at 2.58 Å and 3 Ti at 2.73 to 2.87 Å", "replaces_atom": 77, "largest_move_of_another_atom_A": 1.2}, "partition_energy_eV": {"inside TiN less inside GaN": {"r2SCAN": 1.5, "HSE06": 0.92}}, "barriers_eV": {"r2SCAN": {"clean": {"for electrons": 0.66, "for holes": 1.69}, "doped": {"for electrons": 0.26, "for holes": 2.09}}, "HSE06": {"clean": {"for electrons": 0.93, "for holes": 2.27}, "doped": {"for electrons": 0.56, "for holes": 2.64}}}, "at_a_lower_density_in_r2SCAN": {"dopant_density_in_1e14_per_cm2": 0.76, "segregation_energy_eV": {"from the interior of GaN": -2.15, "from the interior of TiN": -4.79}, "electron_barrier_shift_eV": -0.3, "neighbours_at_the_interface": "1 Ga at 2.43 Å and 3 Ti at 2.61 to 2.65 Å"}, "sites": [{"relaxed_in": "r2SCAN", "place": "the interior of GaN", "sort": "in place of N", "height_over_the_boundary_A": -13.1, "neighbours": "4 Ga at 2.43 to 2.45 Å", "replaces_atom": 38, "counts_as_the_interface": false, "energy_eV": {"r2SCAN": 3.82, "HSE06": 3.84}, "raises_the_upper_ends_levels_against_the_lowers_by_eV": {"r2SCAN": 1.56}}, {"relaxed_in": "r2SCAN", "place": "the sixth atomic layer of GaN", "sort": "in place of N", "height_over_the_boundary_A": -7.6, "neighbours": "4 Ga at 2.43 to 2.45 Å", "replaces_atom": 46, "counts_as_the_interface": false, "energy_eV": {"r2SCAN": 3.52}, "raises_the_upper_ends_levels_against_the_lowers_by_eV": {"r2SCAN": 1.26}}, {"relaxed_in": "r2SCAN", "place": "the third atomic layer of GaN", "sort": "in place of N", "height_over_the_boundary_A": -3.4, "neighbours": "4 Ga at 2.41 to 2.66 Å", "replaces_atom": 62, "moved_off_that_site_A": 0.4, "largest_move_of_another_atom_A": 0.9, "counts_as_the_interface": true, "energy_eV": {"r2SCAN": 1.99, "HSE06": 1.95}, "electron_barrier_shift_eV": {"r2SCAN": -0.39, "HSE06": -0.33}}, {"relaxed_in": "r2SCAN", "place": "the first atomic layer of GaN", "sort": "in place of N", "height_over_the_boundary_A": -0.6, "neighbours": "4 Ga at 2.42 to 2.93 Å, 2 N at 2.67 Å and 1 Ti at 3.15 Å", "replaces_atom": 66, "moved_off_that_site_A": 0.7, "largest_move_of_another_atom_A": 1.4, "counts_as_the_interface": true, "energy_eV": {"r2SCAN": 0.77}, "electron_barrier_shift_eV": {"r2SCAN": -0.51}}, {"relaxed_in": "r2SCAN", "place": "the first atomic layer of TiN", "sort": "in place of N", "height_over_the_boundary_A": 1.1, "neighbours": "1 Ga at 2.58 Å and 3 Ti at 2.73 to 2.87 Å", "replaces_atom": 77, "largest_move_of_another_atom_A": 1.2, "counts_as_the_interface": true, "energy_eV": {"r2SCAN": 0.0, "HSE06": 0.0}, "electron_barrier_shift_eV": {"r2SCAN": -0.4, "HSE06": -0.37}}, {"relaxed_in": "r2SCAN", "place": "the interior of TiN", "sort": "in place of N", "height_over_the_boundary_A": 8.2, "neighbours": "6 Ti at 2.47 to 2.52 Å", "replaces_atom": 101, "counts_as_the_interface": false, "energy_eV": {"r2SCAN": 5.32, "HSE06": 4.76}, "raises_the_upper_ends_levels_against_the_lowers_by_eV": {"r2SCAN": -0.21}}], "change_in_an_electrons_potential_energy": {"about": "In r²SCAN, with the dopant on that lowest site: the median over the other atoms in slices of 4 Å, against the deep atoms of GaN.", "height_over_the_boundary_A": [-24, -22, -18, -14, -10, -6, -2, 2, 6, 10, 14, 17], "eV": [-0.03, -0.03, -0.01, 0.02, 0.06, 0.08, 0.08, 0.26, 0.39, 0.4, 0.4, 0.4]}, "structures": {"about": "Cartesian positions in Å, both relaxed in r²SCAN. The doped one has the lowest site at the interface, and began from PET-MAD's relaxed structure. Atoms count from 1.", "cell": [[3.1829, 5.1839, 0.0], [-3.1829, 5.1839, 0.0], [0.0, 0.0, 56.4434]], "boundary_z": 32.0, "held_atoms": [1, 2, 3, 4, 17, 18, 19, 20, 33, 34, 35, 36, 114, 115, 121, 122, 128, 129, 135, 136], "clean": ["Ga -0.014 0.068 7.989", "N -0.014 8.463 8.123", "Ga 1.577 2.587 9.001", "N -1.606 5.836 8.976", "Ga -1.606 5.200 10.806", "N -1.606 3.245 10.819", "Ga -0.015 7.787 11.741", "N -0.015 5.835 11.733", "Ga -0.015 5.197 13.570", "N -0.015 3.243 13.575", "Ga 1.576 7.787 14.494", "N 1.576 5.834 14.491", "Ga 1.576 5.195 16.328", "N 1.576 3.242 16.331", "Ga -0.016 2.602 17.249", "N -0.016 0.650 17.247", "Ga -0.014 5.252 7.989", "N -0.014 3.280 8.123", "Ga 1.577 7.771 9.001", "N 1.577 5.836 8.976", "Ga 1.577 5.200 10.806", "N 1.577 3.245 10.819", "Ga -0.015 2.603 11.741", "N -0.015 0.651 11.733", "Ga 3.168 5.197 13.570", "N -0.015 8.427 13.575", "Ga 1.576 2.603 14.494", "N -1.607 5.834 14.491", "Ga -1.607 5.195 16.328", "N -1.607 3.242 16.331", "Ga -0.016 7.786 17.249", "N -0.016 5.833 17.247", "H -0.014 0.525 6.500", "H -0.014 8.107 7.168", "H -0.014 5.709 6.500", "H -0.014 2.923 7.168", "Ga 3.167 5.194 19.084", "N -0.016 8.425 19.087", "Ga 1.575 2.602 20.006", "N -1.608 5.833 20.002", "Ga -1.608 5.193 21.838", "N -1.608 3.240 21.845", "Ga -0.017 7.784 22.765", "N -0.016 5.832 22.755", "Ga -0.017 5.192 24.590", "N -0.017 3.239 24.606", "Ga -0.016 5.194 19.084", "N -0.016 3.241 19.087", "Ga 1.575 7.785 20.006", "N 1.575 5.833 20.002", "Ga 1.575 5.193 21.838", "N 1.575 3.240 21.845", "Ga -0.017 2.601 22.765", "N -0.016 0.648 22.755", "Ga 3.166 5.192 24.590", "N -0.017 8.423 24.606", "Ga 1.575 7.783 25.526", "N 1.575 5.831 25.502", "Ga 1.575 5.193 27.336", "N 1.575 3.238 27.373", "Ga -0.017 2.594 28.292", "N -0.017 0.647 28.238", "Ga 3.166 5.195 30.075", "N -0.017 8.440 30.151", "Ga 1.574 2.639 31.064", "N -1.608 5.859 30.902", "Ga 1.575 2.599 25.526", "N -1.608 5.831 25.502", "Ga -1.608 5.193 27.336", "N -1.608 3.238 27.373", "Ga -0.017 7.778 28.292", "N -0.017 5.831 28.238", "Ga -0.017 5.195 30.075", "N -0.017 3.256 30.151", "Ga -1.609 2.639 31.064", "N 1.574 5.859 30.902", "N 1.574 7.679 33.033", "Ti -1.609 5.760 32.867", "N -0.018 6.796 35.579", "Ti -0.018 10.165 36.540", "N -1.610 5.834 37.813", "N -0.018 10.044 33.175", "Ti -0.018 3.217 34.173", "N 1.573 4.025 35.467", "Ti 1.574 7.513 36.571", "N -0.018 3.285 37.835", "N -0.017 4.859 33.174", "Ti -0.018 8.400 34.173", "N -1.609 4.024 35.467", "Ti -1.610 7.513 36.571", "N -0.018 8.469 37.835", "N -1.609 7.678 33.034", "Ti 1.574 5.761 32.866", "N -0.018 1.612 35.579", "Ti -0.018 4.982 36.540", "N 1.573 5.834 37.813", "Ti 1.573 4.141 39.027", "N -0.018 10.174 40.216", "Ti -0.018 3.261 41.415", "Ti -0.019 6.722 39.020", "N 1.573 7.580 40.214", "Ti -1.610 5.847 41.405", "Ti -0.018 1.538 39.020", "N -1.610 7.580 40.214", "Ti 1.573 5.847 41.405", "Ti -1.610 4.141 39.027", "N -0.019 4.991 40.216", "Ti -0.019 8.445 41.415", "N 1.573 4.122 42.607", "Ti 1.573 7.578 43.804", "N -0.019 3.252 45.011", "Ti -0.019 6.705 46.219", "N 1.572 7.578 47.360", "Ti -1.611 5.889 48.745", "N -0.019 6.749 49.943", "N -0.019 6.713 42.604", "Ti -0.019 10.167 43.797", "N -1.610 5.844 45.010", "Ti 1.572 4.111 46.214", "N -0.019 10.171 47.360", "Ti -0.020 3.297 48.745", "N 1.572 4.157 49.943", "N -0.019 1.529 42.604", "Ti -0.019 4.983 43.798", "N 1.573 5.844 45.010", "Ti -1.611 4.111 46.214", "N -0.019 4.987 47.360", "Ti -0.020 8.481 48.745", "N -1.611 4.157 49.943", "N -1.610 4.122 42.607", "Ti -1.610 7.578 43.804", "N -0.019 8.436 45.011", "Ti -0.019 1.521 46.219", "N -1.610 7.578 47.360", "Ti 1.572 5.889 48.745", "N -0.019 1.565 49.943"], "doped": ["Ga -0.014 0.068 7.010", "N -0.014 8.463 7.144", "Ga 1.577 2.587 8.022", "N -1.606 5.836 7.997", "Ga -1.605 5.163 9.822", "N -1.605 3.207 9.847", "Ga -0.013 7.727 10.761", "N -0.013 5.775 10.761", "Ga -0.012 5.094 12.591", "N -0.012 3.140 12.604", "Ga 1.579 7.662 13.515", "N 1.579 5.709 13.521", "Ga 1.580 5.026 15.351", "N 1.580 3.073 15.361", "Ga -0.011 2.412 16.272", "N -0.011 0.458 16.280", "Ga -0.014 5.252 7.010", "N -0.014 3.280 7.144", "Ga 1.577 7.771 8.022", "N 1.577 5.836 7.997", "Ga 1.578 5.163 9.822", "N 1.578 3.206 9.847", "Ga -0.013 2.543 10.761", "N -0.013 0.591 10.761", "Ga 3.171 5.094 12.591", "N -0.012 8.324 12.604", "Ga 1.579 2.478 13.515", "N -1.604 5.709 13.521", "Ga -1.603 5.026 15.351", "N -1.603 3.073 15.361", "Ga -0.011 7.596 16.272", "N -0.011 5.642 16.280", "H -0.014 0.525 5.521", "H -0.014 8.107 6.189", "H -0.014 5.709 5.521", "H -0.014 2.923 6.189", "Ga 3.172 4.959 18.110", "N -0.011 8.190 18.119", "Ga 1.580 2.345 19.030", "N -1.603 5.575 19.039", "Ga -1.603 4.892 20.870", "N -1.603 2.939 20.878", "Ga -0.012 7.462 21.788", "N -0.011 5.509 21.798", "Ga -0.011 4.826 23.629", "N -0.011 2.872 23.635", "Ga -0.011 4.959 18.110", "N -0.011 3.006 18.119", "Ga 1.580 7.529 19.030", "N 1.580 5.576 19.038", "Ga 1.580 4.893 20.869", "N 1.580 2.939 20.876", "Ga -0.011 2.278 21.788", "N -0.012 0.325 21.798", "Ga 3.170 4.826 23.629", "N -0.013 8.056 23.635", "Ga 1.580 7.393 24.542", "N 1.580 5.440 24.562", "Ga 1.579 4.758 26.399", "N 1.579 2.805 26.401", "Ga -0.021 2.144 27.300", "N -0.007 0.192 27.319", "Ga 3.198 4.698 29.158", "N 0.020 7.930 29.145", "Ga 1.577 2.144 30.017", "N -1.606 5.364 30.101", "Ga 1.580 2.214 24.549", "N -1.603 5.444 24.554", "Ga -1.604 4.761 26.383", "N -1.604 2.807 26.383", "Ga -0.004 7.328 27.300", "N -0.019 5.376 27.319", "Ga -0.043 4.698 29.159", "N -0.048 2.746 29.145", "Ga -1.605 2.061 30.107", "N 1.577 5.236 30.058", "Te 1.576 7.133 32.684", "Ti -1.608 5.581 32.118", "N -0.022 6.975 35.560", "Ti 0.005 10.372 36.552", "N -1.610 6.000 37.812", "N 0.079 9.828 32.776", "Ti -0.094 3.499 34.348", "N 1.573 4.184 35.387", "Ti 1.574 7.657 36.632", "N -0.022 3.437 37.833", "N -0.111 4.645 32.775", "Ti 0.058 8.680 34.348", "N -1.610 4.231 35.422", "Ti -1.611 7.680 36.542", "N -0.015 8.621 37.832", "N -1.607 7.613 31.948", "Ti 1.576 4.377 31.902", "N -0.014 1.793 35.560", "Ti -0.040 5.191 36.551", "N 1.573 5.984 37.801", "Ti 1.572 4.283 39.004", "N -0.019 10.296 40.211", "Ti -0.017 3.376 41.422", "Ti -0.027 6.858 39.002", "N 1.573 7.702 40.208", "Ti -1.610 5.955 41.403", "Ti -0.011 1.672 39.002", "N -1.610 7.705 40.208", "Ti 1.572 5.960 41.395", "Ti -1.610 4.272 39.038", "N -0.019 5.112 40.211", "Ti -0.020 8.561 41.422", "N 1.573 4.218 42.601", "Ti 1.572 7.658 43.804", "N -0.019 3.318 45.010", "Ti -0.016 6.760 46.220", "N 1.572 7.619 47.363", "Ti -1.611 5.889 48.745", "N -0.019 6.749 49.943", "N -0.018 6.809 42.602", "Ti -0.026 10.246 43.795", "N -1.610 5.910 45.009", "Ti 1.573 4.162 46.212", "N -0.017 10.212 47.361", "Ti -0.020 3.297 48.745", "N 1.572 4.157 49.943", "N -0.020 1.625 42.602", "Ti -0.011 5.062 43.796", "N 1.572 5.913 45.010", "Ti -1.611 4.169 46.217", "N -0.022 5.028 47.361", "Ti -0.020 8.481 48.745", "N -1.611 4.157 49.943", "N -1.610 4.218 42.605", "Ti -1.610 7.655 43.803", "N -0.019 8.502 45.010", "Ti -0.022 1.576 46.220", "N -1.611 7.618 47.362", "Ti 1.572 5.889 48.745", "N -0.019 1.565 49.943"]}, "notes_on_the_results": {"warnings": ["The bands still bend where they're read, so that r²SCAN's shift changes by 0.07 eV across those layers.", "In r²SCAN a site about halfway to the interior of GaN differs from the like site there by −0.30 eV, so that reference depends on its depth or its neighbours.", "In r²SCAN the segregation energy from GaN changes by +1.67 eV at the lower density, so the main value isn't a lone dopant's.", "In r²SCAN the segregation energy from TiN changes by +0.53 eV at the lower density, so the main value isn't a lone dopant's."]}, "run_times": ["r²SCAN relaxation in our DFT code, 28 runs (136 atoms): 149 to 975 s each on 16 vCPUs (AMD EPYC).", "search of the dopant's sites with the learned potential PET-MAD (136 atoms): 227 s on 16 vCPUs (Intel Xeon).", "r²SCAN single point in our DFT code, 20 runs (136 atoms): 137 to 656 s each on 16 vCPUs (AMD EPYC, Intel Xeon).", "HSE06 single point in our DFT code, 5 runs (136 atoms): 541 to 711 s each on 60 vCPUs (Intel Xeon).", "HSE06 single point in our DFT code, 5 runs (136 atoms): 348 to 481 s each on 32 vCPUs (AMD EPYC).", "r²SCAN relaxation in our DFT code, 5 runs (544 atoms): 427 to 3,689 s each on 32 vCPUs (AMD EPYC).", "r²SCAN single point in our DFT code, 4 runs (544 atoms): 574 to 1,186 s each on 60 vCPUs (AMD EPYC, Intel Xeon).", "r²SCAN band edges of a bulk crystal in our DFT code, 2 runs (4 atoms): 7 to 9 s each on 16 vCPUs (AMD EPYC).", "HSE06 band edges of a bulk crystal in our DFT code (4 atoms): 11 s on 16 vCPUs (AMD EPYC)."]}